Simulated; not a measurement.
{"formula": "C10H10N8", "space_group": "P2_1/c", "property": "band gap", "method": {"name": "HSE06, without phonons or spin–orbit coupling, but for the values that name the coupling", "program": "dft", "known_error": ""}, "notes": ["Coordinates of k are in the reciprocal axes of the conventional cell."], "structure": {"cell": {"a": 8.283, "b": 6.691, "c": 9.293, "beta": 95.36}, "sites": [["C", "4e", 0.0781, 0.2182, 0.4436], ["C", "4e", 0.1968, 0.1288, 0.9964], ["C", "4e", 0.2923, 0.1474, 0.1282], ["C", "4e", 0.305, 0.6802, 0.4668], ["C", "4e", 0.3886, 0.6677, 0.6031], ["H", "4e", 0.0344, 0.1506, 0.7444], ["H", "4e", 0.0823, 0.6432, 0.2284], ["H", "4e", 0.2926, 0.2142, 0.6891], ["H", "4e", 0.3153, 0.6883, 0.8996], ["H", "4e", 0.4594, 0.707, 0.149], ["N", "4e", 0.0057, 0.7499, 0.1846], ["N", "4e", 0.057, 0.0662, 0.5296], ["N", "4e", 0.2089, 0.5334, 0.4135], ["N", "4e", 0.3858, -0.0009, 0.1823]], "relaxed_in": "r²SCAN+rVV10", "starting_structure": "a measured one from the Crystallography Open Database"}, "values": {"band_gap_eV": 2.12, "gap_type": "indirect", "valence_top_at": "Γ", "conduction_bottom_at": "zone-boundary point k = (0.5, 0, 0)", "least_direct_gap_eV": 2.15, "least_direct_gap_at": "zone-boundary point k = (0.5, 0, 0)", "band_gap_with_spin_orbit_eV": 2.12}, "ground_state": {"method": "r²SCAN+rVV10", "program": "dft", "energy_above_hull_meV_per_atom": 222, "band_gap_eV": 1.46, "magnetic_order": "none"}, "notes_on_the_results": {"notes": ["Spin–orbit coupling doesn't change the gap in r²SCAN on this structure, and so is taken not to change HSE06's.", "The remaining notes are on the crystal's structure and ground state.", "Its volume ends 7% smaller than in the measured structure from which it began. The calculation leaves out thermal and zero-point expansion."]}, "run_times": {"this_property": ["HSE06 single point with band energies (56 atoms, 36 k-points, bands at 7 k-points): 88 s on 32 vCPUs (Intel Xeon).", "r²SCAN single point, 2 runs (56 atoms): 9 s (24 k-points) and 11 s (80 k-points) on 16 vCPUs.", "r²SCAN single point with band energies, 3 runs (56 atoms, 24 k-points): from 6 s (bands at 10 k-points) to 14 s (bands at 70 k-points) on 16 vCPUs (AMD EPYC), summing to 30 s.", "r²SCAN+SOC single point with band energies (56 atoms, 24 k-points, with a search for the band edges over many further k-points): 14 s on 16 vCPUs (AMD EPYC).", "Together these used 64 vCPU-minutes.", "Of these, the runs added for a study of the band edges with spin–orbit coupling (methods run: r²SCAN, r²SCAN+SOC) used 17 vCPU-minutes.", "A calculation may also rest on runs that weren't added for it."]}}